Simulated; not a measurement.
{"formula": "Sc6ZnSn2", "space_group": "P-62m", "property": "magnetic ordering temperature, exchange couplings and magnons", "method": {"name": "r²SCAN linear response, with a classical Monte Carlo", "program": "The DFT code and UppASD 6.0.2"}, "notes": ["The spins are turned slightly, with all the electrons free to relax, and the energy is mapped on E = −Σ J e·e over pairs of unit vectors, so a positive J favours parallel spins.", "The Curie–Weiss temperature is much rougher than an ordering temperature, and can have the wrong sign where couplings compete.", "A coupling's neighbours are the number of such pairs that an atom of its first site has, on average.", "An element's sites are numbered as they come in the structure.", "The values leave out spin–orbit coupling.", "The remaining notes are on the crystal's structure and ground state.", "r²SCAN can give a metal moments that are too large, or that the real one lacks, and can choose the wrong order."], "caution": "Some of these results are doubtful; see the notes after them.", "structure": {"cell": {"a": 7.748, "c": 3.976}, "sites": [["Sc", "3f", 0.4043, 0, 0], ["Sc", "3g", 0.7548, 0, 0.5], ["Zn", "1a", 0, 0, 0], ["Sn", "2d", "1/3", "2/3", 0.5]], "relaxed_in": "r²SCAN", "starting_structure": "a calculated one from the Alexandria database"}, "values": {"curie_temperature_K": 482, "mean_field_temperature_K": 609, "curie_weiss_temperature_K": 609, "model_keeps_the_order": true, "magnon_bandwidth_meV": 625, "spin_wave_stiffness_meV_Å2": 863, "exchange_stiffness_pJ_per_m": 7.8, "mean_spins_with_what_they_induce_μB": {"Sc1": 0.79, "Sc2": 0.75}, "chief_couplings": [{"pair": "Sc2–Sc2", "distance_Å": 3.29, "neighbours": 2, "J_meV": 13.7}, {"pair": "Sc2–Sc2", "distance_Å": 3.98, "neighbours": 2, "J_meV": 2.7}, {"pair": "Sc2–Sc2", "distance_Å": 5.16, "neighbours": 4, "J_meV": 1.5}, {"pair": "Sc2–Sc2", "distance_Å": 5.16, "neighbours": 4, "J_meV": 0.8}, {"pair": "Sc1–Sc2", "distance_Å": 3.37, "neighbours": 6, "J_meV": 17.6}, {"pair": "Sc1–Sc2", "distance_Å": 6.14, "neighbours": 4, "J_meV": 1.7}, {"pair": "Sc1–Sc1", "distance_Å": 3.98, "neighbours": 2, "J_meV": 9.5}, {"pair": "Sc1–Sc1", "distance_Å": 4.08, "neighbours": 4, "J_meV": 5.2}, {"pair": "Sc1–Sc1", "distance_Å": 6.73, "neighbours": 4, "J_meV": -2.0}]}, "ground_state": {"method": "r²SCAN", "program": "dft", "energy_above_hull_meV_per_atom": 25, "magnetic_order": "ferromagnetic"}, "notes_on_the_results": {"notes": ["In this calculation it is a metal. The moment on Sn (0.12 μB) counts as induced, and not as a spin. Induced moments are by Hirshfeld's partitioning.", "All of one atom's couplings add up to: Sc1 +159, Sc2 +156 meV. The model fades them out between 12 and 24 Å, and each sum is of the faded ones, though the chief couplings are given whole.", "In the model this order is stable against every small turn, so no spiral, canting or other order lies lower.", "Moments this small change their size as they turn, which the model leaves out, so the temperatures may be wrong by a factor of two or more.", "The magnons are from linear spin-wave theory without anisotropy. Their stiffness is the geometric mean of three principal values that run from 760 to 920 meV Å². The higher magnons would be broadened by the electrons' spin flips. The model holds these small moments at a fixed size, so its magnons may be far off.", "The response is on a k-mesh of 637 points, with a smearing of 0.1 eV.", "A metal's distant couplings converge slowly. In our test on 142 metals of up to 16 atoms, by the force theorem, a k-mesh 1.5 times as fine, with the couplings faded out by 36 Å, changed the mean-field temperature by a median 1%. It changed those stiffnesses and magnon speeds that we would give as values by a median 3%, and one in ten by over 14%, and it reversed the order's stability against small turns in 9 of the metals."]}, "run_times": {"this_property": ["r²SCAN single point (9 atoms, 112 k-points, spin-polarised, light settings): 17 s on 4 vCPUs (AMD EPYC).", "r²SCAN single point with exchange couplings (9 atoms, 637 k-points, spin-polarised): 7.1 min on 16 vCPUs (Intel Xeon).", "UppASD, classical Heisenberg Monte Carlo temperature scan with the model's ground state and spin waves (6 spins and 5,100 couplings per cell, supercells of some thousands of spins): 5.4 min on 4 vCPUs (AMD EPYC).", "Together these used 2.3 vCPU-hours."]}}